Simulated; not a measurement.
{"formula": "AgInHfTe3", "space_group": "Cmcm", "property": "spin–orbit splittings at the band edges", "method": {"name": "r²SCAN with spin–orbit coupling", "program": "dft", "known_error": "In our tests on 11 semiconductors with no atom heavier than tellurium, r²SCAN's split-off energies were typically 5% under the measured ones (in Carrier and Wei, arXiv:cond-mat/0403409), while its gaps are usually too narrow, and its spin splittings have had only one test against measurement (Sakano et al., arXiv:1205.3005)."}, "notes": ["The bands, and so the gap, were made self-consistent with spin–orbit coupling, with no atom moved.", "The crystal has an inversion, which with time reversal keeps every level twofold, so no band's spins are split.", "Coordinates of k are in the reciprocal axes of the conventional cell.", "The remaining notes are on the crystal's structure and ground state.", "The ground state's two gaps alone don't show whether spin–orbit coupling has inverted the bands.", "r²SCAN+rVV10 puts Cu's and Ag's filled d levels too high, so such a compound's gap is typically 0.6 to 1.1 eV too narrow, and can close."], "caution": "Some of these results are doubtful; see the notes after them.", "values": {"r²SCAN_gap_without_the_coupling_eV": 0.18, "r²SCAN_gap_with_the_coupling_eV": 0.09, "valence_top_at": "Γ", "conduction_bottom_at": "near k = (0.39, 1, 0)", "valence_spin_splitting_meV": 0, "valence_spin_splitting_coefficient_α_eV_Å": 0, "conduction_spin_splitting_meV": 0, "conduction_spin_splitting_coefficient_α_eV_Å": 0}, "structure": {"cell": {"a": 4.139, "b": 14.832, "c": 11.01}, "sites": [["Ag", "4c", 0, 0.4539, 0.25], ["In", "4c", 0, 0.7539, 0.25], ["Hf", "4a", 0, 0, 0], ["Te", "4c", 0, 0.0776, 0.25], ["Te", "8f", 0, 0.3628, 0.036]], "relaxed_in": "r²SCAN+rVV10", "starting_structure": "a calculated one from the Open Quantum Materials Database"}, "ground_state": {"method": "r²SCAN+rVV10", "program": "dft", "energy_above_hull_meV_per_atom": 111, "magnetic_order": "none"}, "notes_on_the_results": {"notes": ["In so narrow a gap the coupling may have inverted the bands, which this calculation doesn't check.", "Without the coupling, neither edge is a threefold level that lies clear of the other bands, so no split-off energy is given."]}, "run_times": {"this_property": ["r²SCAN single point, 2 runs (12 atoms): 14 s (24 k-points) and 28 s (120 k-points) on 4 vCPUs (Intel Xeon).", "r²SCAN single point with band energies (12 atoms, 80 k-points, bands at 100 k-points): 37 s on 16 vCPUs (Intel Xeon).", "r²SCAN single point with band energies (12 atoms, 80 k-points, bands at 27 k-points): 38 s on 4 vCPUs (Intel Xeon).", "r²SCAN+SOC single point with band energies (12 atoms, 81 k-points, with a search for the band edges over many further k-points): 39 s on 16 vCPUs (Intel Xeon).", "Together these used 26 vCPU-minutes."]}}